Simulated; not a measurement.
{"formula": "PtInGe", "space_group": "P4/nmm", "property": "Bader charges", "method": {"name": "r²SCAN, with Bader's analysis of the density", "program": "our DFT code", "known_error": "In our tests on over 100 crystals, our DFT code's and VASP's mean charges of an element differed by 0.01 e in the median, and by about 0.3 e at most, in perchlorates, where our DFT code's match a calculation with all the electrons."}, "notes": ["A Bader charge is not an oxidation state: in a salt it's usually smaller, and in an alloy it also counts how the atoms share the space.", "Our own script averages the atoms' charges, and gives any maximum of the density on a bond between two like atoms of a non-metal or metalloid to those atoms.", "Electrons between the atoms, as in an electride, count as an atom's unless the density has a maximum there.", "The values leave out spin–orbit coupling."], "structure": {"origin_choice": 2, "cell": {"a": 4.404, "c": 6.167}, "sites": [["Pt", "2c", 0.25, 0.25, 0.2812], ["In", "2a", 0.75, 0.25, 0], ["Ge", "2b", 0.75, 0.25, 0.5]], "relaxed_in": "r²SCAN", "starting_structure": "a calculated one from the Alexandria database"}, "values": {"mean_charges_e": {"Pt": -1.17, "In": 0.65, "Ge": 0.52}, "mean_basin_volumes_Å3": {"Pt": 23.6, "In": 19.6, "Ge": 16.6}}, "ground_state": {"method": "r²SCAN", "program": "our DFT code", "energy_above_hull_meV_per_atom": 24, "magnetic_order": "none"}, "run_times": {"this_property": ["Our DFT code, r²SCAN single point with Bader charges (6 atoms, 720 k-points): 18 s on 4 vCPUs (AMD EPYC)."]}}